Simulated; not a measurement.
{"formula": "BaAg4Au8", "space_group": "I4/mmm", "property": "Bader charges", "method": {"name": "r²SCAN, with Bader's analysis of the density", "program": "our DFT code", "known_error": "In our tests on over 100 crystals, our DFT code's and VASP's mean charges of an element differed by 0.01 e in the median, and by about 0.3 e at most, in perchlorates, where our DFT code's match a calculation with all the electrons."}, "notes": ["A Bader charge is not an oxidation state: in a salt it's usually smaller, and in an alloy it also counts how the atoms share the space.", "Our own script averages the atoms' charges, and gives any maximum of the density on a bond between two like atoms of a non-metal or metalloid to those atoms.", "Electrons between the atoms, as in an electride, count as an atom's unless the density has a maximum there.", "The values leave out spin–orbit coupling."], "values": {"mean_charges_e": {"Ba": 1.39, "Ag": 0.17, "Au": -0.26}, "mean_basin_volumes_Å3": {"Ba": 23.7, "Ag": 16.2, "Au": 20.9}}, "structure": {"cell": {"a": 9.494, "c": 5.674}, "sites": [["Ba", "2a", 0, 0, 0], ["Ag", "8f", 0.25, 0.25, 0.25], ["Au", "8i", 0.3508, 0, 0], ["Au", "8j", 0.2779, 0.5, 0]], "relaxed_in": "r²SCAN", "starting_structure": "a calculated one from the Alexandria database"}, "ground_state": {"method": "r²SCAN", "program": "our DFT code", "energy_above_hull_meV_per_atom": 58, "magnetic_order": "none"}, "run_times": {"this_property": ["Our DFT code, r²SCAN single point with Bader charges (13 atoms, 360 k-points): 50 s on 4 vCPUs (Intel Xeon)."]}}